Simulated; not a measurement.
{"formula": "Mg2Si2As3P", "space_group": "C2", "property": "point defect", "of": {"defect": "Mg vacancy"}, "method": {"name": "r²SCAN supercell at one k-point, searched from several starting structures in PBEsol, corrected for its size, and set against HSE06's band edges", "program": "VASP 6.6.1, with our DFT code for the band edges and the permittivity, and pydefect 0.10.1 for the correction"}, "notes": ["Charges from +2 to −2 were calculated, in a supercell of 48 atoms whose images lie 10.7 Å apart. There, at one mean-value k-point, away from Γ, VASP relaxed 34 defect structures with PBEsol, and then, with r²SCAN, the best at each charge that the defect held. A relaxation stops, often at its first step in the second functional, once it is predicted to gain under 4 meV more in the first or 8 meV in the second, and that gain is counted. One that runs out of steps may have up to 50 meV left. The size correction (after Kumagai and Oba) uses a static permittivity of 10.6 to 10.9 by axis.", "The remaining notes are on the crystal's structure and ground state.", "The gap in r²SCAN is typically 20 to 30% too narrow, by our tests."], "caution": "Some of these results are doubtful; see the notes after them.", "structure": {"cell": {"a": 12.021, "b": 5.885, "c": 5.848, "beta": 118.53}, "sites": [["Mg", "4c", 0.1212, 0, 0.8647], ["Si", "4c", 0.123, 0.4879, 0.3784], ["As", "2a", 0, 0.7034, 0], ["As", "4c", 0.2501, 0.7409, 0.7149], ["P", "2b", 0, 0.2853, 0.5]], "relaxed_in": "r²SCAN", "starting_structure": "a calculated one from the Open Quantum Materials Database"}, "values": {"host_band_gap_eV": 1.84, "stable_charges": null, "transition_levels": [{"charges": "+2/0", "above_valence_band_eV": null, "below_conduction_band_eV": null}, {"charges": "0/-1", "above_valence_band_eV": 0.52, "below_conduction_band_eV": 1.31}, {"charges": "-1/-2", "above_valence_band_eV": 0.65, "below_conduction_band_eV": 1.19}], "formation_energy_with_fermi_level_at_valence_band_top_eV": {"+2": 2.21, "0": 2.61, "-1": 3.13, "-2": 3.78}, "formation_energy_with_fermi_level_in_mid_gap_eV": 1.94, "growth_for_these_energies": {"favours_the_defect": "most", "chemical_potentials_from_elements_at_0_K_eV": {"Mg": -1.35}, "in_equilibrium_with": ["solid MgSiAs₂ from the Materials Project", "solid SiAs₂ from the Materials Project"]}, "opposite_growth": {"chemical_potentials_from_elements_at_0_K_eV": {"Mg": -1.14}, "in_equilibrium_with": ["elemental Si", "solid MgSiAs₂ from the Materials Project", "solid Mg₃As₂ from the Materials Project"], "adds_to_formation_energy_eV": 0.2}, "unpaired_electrons": {"+2": 0, "0": 0, "-1": 1, "-2": 0}}, "ground_state": {"method": "r²SCAN", "program": "our DFT code", "energy_above_hull_meV_per_atom": 2, "magnetic_order": "none"}, "notes_on_the_results": {"notes": ["Aligned by the mean electrostatic potential, HSE06's valence-band top lies 0.24 eV below r²SCAN's, and its conduction-band bottom 0.07 eV above r²SCAN's, whose gap is 1.52 eV with the supercell's settings. Unless it is said below, a deep level stays put while those edges move, so its depth changes by that edge's shift.", "At a charge of −1 the hole has a wide orbital made of the band's own states, so that hole's energy is counted from the valence-band top, and moves with it from r²SCAN to HSE06.", "At a charge of −2, its nearest P (at first 2.55 Å away) moves about 0.15 Å inwards, and its 3 nearest As (at first 2.61 Å away) move about 0.2 Å inwards. At a charge of −1, with one unpaired electron and 54% of the atoms' spin on two As, its nearest P (at first 2.55 Å away) moves about 0.15 Å inwards, and its 3 nearest As (at first 2.61 Å away) move about 0.2 Å inwards. At a charge of 0, one As atom nearby moves 1.1 Å towards the site, and then has 1 Si at 2.41 Å, 1 As at 2.54 Å and 1 Mg at 2.65 Å. At a charge of +2, one As atom nearby moves 2.5 Å, into the empty site, and then has 2 As at 2.49 to 2.60 Å and 1 P at 2.50 Å.", "These energies put the crystal 2 meV per atom above its competing phases of other formulas, which is within the functional's error, so it is taken as level with them, which narrows the chemical potentials' range or fixes them.", "The following capture's numbers are only for information, and aren't settled, since a carrier has a wide orbital, which so small a cell confines. At a charge of −1 the defect can capture an electron from the conduction-band bottom, which frees 1.19 eV. The atoms then move, by 1.8 amu^½ Å in mass-weighted distance, and give 0.16 eV to phonons, so the emission peaks at 1.03 eV. Of that relaxation, 0.04 eV is the correction for the cell's size, mostly for the ions' polarisation beyond it. The motion and its forces are only those within the cell. By the forces that set off that motion, the phonons' mean energy is 32 meV, and so the Huang–Rhys factor is 5.1. That makes the band 0.17 eV wide at half its height in the cold, and 0.23 eV at 300 K. The two states' parabolas cross 1.6 eV up, which is the classical barrier to capture without light. Any error in HSE06's gap passes into these energies.", "At a charge of +2 at least one starting structure didn't settle, or rearranged the whole cell, and is left out. At a charge of 0 or above, the vacancy's holes can bond the anions around it in many ways. So further starting structures brought those anions together, or moved one towards the empty site. The most promising new structures, if any, were also relaxed in r²SCAN, and count where it finds them clearly lower. A still lower one isn't ruled out.", "This method gives each carrier all of its band edge's move from r²SCAN to HSE06, or none of it, though a carrier may really take a part. Carriers in a wide orbital are given all of it, which raises the calculated state by 0.2 eV at a charge of +1, and may be too much. So the energy at a charge of +1 turns on that, and isn't settled. That leaves the list of stable charges and the level (+2/0) unsettled.", "With the Fermi level at the valence-band top, Si on Mg's site and a distant vacancy of Si together seem to cost less, so there this vacancy may turn into such a pair.", "These numbers aren't settled, and are only for information. The charges that came out stable are +2, 0, −1 and −2. With the Fermi level at the valence-band top, the formation energy came out at 2.55 eV at a charge of +1. Counted from the valence-band top, the runs put the level (+2/0) at 0.20 eV.", "The charge −1 is stable by only 0.06 eV, which is within this method's error, so it may not be stable at all. At a charge of +2 it has in effect become As on Mg's site beside a vacancy of As. No barrier to that change was calculated, so a plain vacancy may persist, with other levels. Only the nearest neighbours are listed, so longer bonds may be left out."], "on_the_method": {"known_error": "This sort of defect wasn't checked systematically, but donors' levels deeper than 0.1 eV were 0.4 eV from measured ones on average, and anion vacancies' 0.6 eV; formation energies were 0.5 eV off for Schottky and Frenkel pairs, nearly all in halides, and a like calculation of neutral oxygen vacancies was 0.8 eV off."}}, "run_times": {"this_property": ["Our DFT code, r²SCAN single point (8 atoms, 60 k-points): 12 s on 4 vCPUs (Intel Xeon Platinum 8259CL).", "Our DFT code, HSE06 single point with band energies (8 atoms, 60 k-points, bands at 4 k-points): 65 s on 16 vCPUs (AMD EPYC).", "Our DFT code, r²SCAN single point with band energies (8 atoms, 5×5×5 k-mesh, bands at 4 k-points): 11 s on 4 vCPUs (AMD EPYC).", "Our DFT code, r²SCAN DFPT Γ-point phonons, permittivity and Born charges with their ground state (8 atoms, 75 k-points, further k-points of its own for the field's response): 75 s on 4 vCPUs (Intel Xeon 6975P-C).", "pydefect, finite-size charge corrections, 30 runs: 2 to 3 s each on 4 vCPUs (AMD EPYC), summing to 62 s.", "Its runs, timed or not, include those on the perfect crystal, and any on an element, but not those behind its hull of competing phases."]}}